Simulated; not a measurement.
{"formula": "Ac2RuO6", "space_group": "P2_1/c", "property": "relaxed structure and formation energy", "method": {"name": "r²SCAN", "program": "dft", "known_error": "On oxides and halides in our tests, it missed measured formation enthalpies by 0.07 eV per atom and volumes by 1% on average."}, "notes": ["A learned potential took the relaxation's first steps, and DFT finished it. No distortion of lower symmetry was looked for, except any that an order of spins or orbitals brings, so the crystal may be unstable against one.", "The values with spin–orbit coupling rest on a further run, with no atom moved and the spins started along c. All the others leave it out.", "The hull is built from a list of measured and predicted phases of these elements, in the same method. Most of those were relaxed by a learned potential and then loosely by DFT, which in a few left the potential's cell as it was.", "In our tests the cohesive energies of 22 transition metals missed by 0.4 eV per atom on average, and a compound carries its elements' errors in proportion.", "A label such as O1 counts that element's sites, in the structure's order.", "The formation energy is relative to fcc Ac, hcp Ru and O₂ molecules.", "Our list of phases has no other structure of this formula, so none was compared.", "Actinium has no stable isotope, so this crystal is radioactive.", "The magnetic orders were compared without spin–orbit coupling, which is strong on Ru, and can change which is lowest.", "r²SCAN can choose the wrong magnetic order, or give one to a crystal that really has none."], "caution": "Some of these results are doubtful; see the notes after them.", "structure": {"cell": {"a": 5.6, "b": 6.523, "c": 9.129, "beta": 122.42}, "sites": [["Ac", "4e", 0.2834, 0.0939, 0.746], ["Ru", "2a", 0, 0, 0], ["O", "4e", 0.1257, 0.0418, 0.2355], ["O", "4e", 0.1881, 0.7392, 0.0568], ["O", "4e", 0.3393, 0.1436, 0.0452]], "relaxed_in": "r²SCAN", "before_relaxation": {"source": "a calculated one from the Alexandria database", "space_group": "P2_1/c", "cell": {"a": 5.654, "b": 6.541, "c": 9.235, "beta": 122.56}, "sites": [["Ac", "4e", 0.2811, 0.096, 0.7469], ["Ru", "2a", 0, 0, 0], ["O", "4e", 0.1169, 0.0448, 0.2356], ["O", "4e", 0.1909, 0.7355, 0.061], ["O", "4e", 0.3416, 0.1432, 0.0474]]}}, "values": {"formation_energy_eV_per_atom": -2.545, "energy_above_hull_meV_per_atom": 17, "cohesive_energy_eV_per_atom": 5.92, "band_gap_eV": 0.06, "gap_is_direct": false, "least_direct_gap_eV": 0.11, "density_g_per_cm3": 7.68, "volume_Å3_per_atom": 15.64, "magnetic_order": "ferromagnetic", "kind_of_order_is_decided_in_this_method": false, "net_moment_μB_per_formula_unit": 2.0, "formation_energy_with_spin_orbit_eV_per_atom": -2.543, "band_gap_with_spin_orbit_eV": 0.07, "dimensions_of_bonding": 3, "is_polar": false, "nearest_neighbours_Å": {"Ru–O": 1.89, "Ac–O": 2.49}, "neighbours": {"Ac": "8 O at 2.49 to 2.77 Å [1 more O at 3.34 Å]", "Ru": "6 O (2 at 1.89, 2 at 1.92 and 2 at 1.95 Å) [RuO₆ octahedron]", "O1": "1 Ru at 1.89 Å and 2 Ac at 2.52 and 2.54 Å", "O2": "1 Ru at 1.92 Å and 3 Ac (1 at 2.65, 1 at 2.73 and 1 at 2.77 Å)", "O3": "1 Ru at 1.95 Å and 3 Ac (1 at 2.49, 1 at 2.60 and 1 at 2.65 Å)"}, "shortest_distances_of_other_pairs_Å": {"Ac–Ru": 3.28}, "lowest_mixture_of_other_formulas": [{"formula": "Ac3Ru2O10", "space_group": "C2/m", "share_of_atoms": 0.833, "formation_energy_eV_per_atom": -2.457, "structure_is_by_analogy": true}, {"formula": "Ac2O2(O2)", "space_group": "C2/m", "share_of_atoms": 0.167, "formation_energy_eV_per_atom": -3.087, "structure_is_by_analogy": true}], "energy_above_that_mixture_meV_per_atom": 17}, "notes_on_the_results": {"notes": ["Through its 8 O, Ac shares a face with 1 Ru, edges with 4 Ac and 2 Ru, and corners with 6 Ac and 1 Ru. Through its 6 O, Ru shares faces with 2 Ac, edges with 4 Ac, and corners with 2 Ac.", "The relaxed crystal is itself among the listed phases, one from Alexandria.", "The magnetic order is undecided, since the lowest states are too close to rank with confidence.", "The gap depends on the order: in r²SCAN and on the same k-points, another state, with opposed spins and no net moment, has a gap of 0.20 eV.", "The band gap is indirect, from Γ to a point near k = (0, 0.26, 0.01). At their nearest, the two edges' k-points lie 0.25 Å⁻¹ apart. Both edges of the gap belong to the majority spin. The least direct gap within one spin lies at Γ. Here k is in the reciprocal axes of the conventional cell.", "Spin–orbit coupling changes the gap by at most a third, and on average narrows the direct gaps by under a third of the least one, so the bands are taken not to be inverted by it.", "Without a U, the gap in r²SCAN of a compound with moments on an open d shell can be several times too narrow."]}, "run_times": {"relaxation_and_ground_state": ["The learned potential PET-MAD, first guess at the structure, which DFT may not use (18 atoms): 12 s on 4 vCPUs (AMD EPYC).", "r²SCAN single point, 4 runs (18 atoms): from 34 s (72 k-points, light settings) to 4.5 min (384 k-points, spin-polarised) on 4 vCPUs, summing to 9.8 min.", "r²SCAN single point, 11 runs (spin-polarised, light settings): from 8 s (18 atoms, 72 k-points) to 79 s (36 atoms, 36 k-points) on 16 vCPUs, summing to 7.4 min.", "r²SCAN single point, 2 runs (36 atoms, 192 k-points, spin-polarised): 23 to 30 s each on one H100 GPU.", "r²SCAN relaxation (18 atoms, 140 k-points, spin-polarised, 10 steps): 32 min on 4 vCPUs (Intel Xeon Platinum 8124M).", "r²SCAN relaxation (36 atoms, 192 k-points, spin-polarised, 6 steps): 11 min on 16 vCPUs (AMD EPYC).", "r²SCAN single point with band energies (18 atoms, 384 k-points, bands at 251 k-points, spin-polarised): 22 s on one H100 GPU.", "r²SCAN single point with band energies, 3 runs (18 atoms, spin-polarised): from 2.4 min (112 k-points, bands at 21 k-points) to 13 min (384 k-points, bands at 30 k-points) on 4 vCPUs (Intel Xeon), summing to 26 min.", "r²SCAN+SOC single point with band energies, 2 runs (18 atoms, 112 k-points): 22 s (bands at 21 k-points) and 57 s (with a search for the band edges over many further k-points) on one H100 GPU.", "Together these used 9.4 vCPU-hours and 2.6 min of an H100."]}}